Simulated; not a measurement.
{"formula": "Fe4O5F3", "space_group": "P-1", "property": "electric field gradients and quadrupole couplings", "method": {"name": "r²SCAN+U (U = 2.5 eV on Fe)", "program": "dft", "known_error": "In our tests on 74 crystals, none a known magnet or with a U, 83 quadrupole couplings lay typically 10% from the measured ones, but small ones can be far off, and in four salts with nearly degenerate d orbitals Fe's Mössbauer splittings were mostly 1.6 to 3 times too large."}, "notes": ["The gradients are for atoms at rest. Vzz is the tensor's principal value of largest size. A coupling is the size of eQVzz/h, for the isotope's tabulated quadrupole moment Q (Stone, IAEA, INDC(NDS)-0833, 2021). A site's number counts its element's sites in the structure's order.", "The gradients are those of the magnetic state, whose order, uneven filling of the orbitals or slight distortion can give a site a gradient or an asymmetry that the structure's symmetry forbids. Where it makes a site's atoms differ, the largest is given. An NQR line leaves out the hyperfine field of that order, which would split it.", "The remaining notes are on the crystal's structure and ground state.", "In our tests on oxides, the gap in r²SCAN with a U missed measured ones by 0.5 eV on average, and was about as often too wide as too narrow.", "r²SCAN+U can choose the wrong magnetic order, or give one to a crystal that really has none."], "caution": "Some of these results are doubtful; see the notes after them.", "values": {"sites": {"Fe1": {"Vzz_1e21_V_per_m2": 8.61, "asymmetry": 0.23}, "Fe2": {"Vzz_1e21_V_per_m2": 5.74, "asymmetry": 0.11}, "Fe3": {"Vzz_1e21_V_per_m2": 7.6, "asymmetry": 0.39}, "Fe4": {"Vzz_1e21_V_per_m2": 5.91, "asymmetry": 0.68}, "Fe5": {"Vzz_1e21_V_per_m2": 4.48, "asymmetry": 0.83}, "Fe6": {"Vzz_1e21_V_per_m2": 6.27, "asymmetry": 0.35}, "O1": {"Vzz_1e21_V_per_m2": -7.07, "asymmetry": 0.8, "Vzz_axis": "at 87° to its shortest bond (to Fe)", "isotope": "17O", "quadrupole_coupling_size_MHz": 4.37, "highest_NQR_line_MHz": 1.19}, "O2": {"Vzz_1e21_V_per_m2": -9.23, "asymmetry": 0.94, "Vzz_axis": "at 90° to its shortest bond (to Fe)", "isotope": "17O", "quadrupole_coupling_size_MHz": 5.71, "highest_NQR_line_MHz": 1.53}, "O3": {"Vzz_1e21_V_per_m2": -7.61, "asymmetry": 0.88, "Vzz_axis": "at 90° to its shortest bond (to Fe)", "isotope": "17O", "quadrupole_coupling_size_MHz": 4.71, "highest_NQR_line_MHz": 1.27}, "O4": {"Vzz_1e21_V_per_m2": 7.85, "asymmetry": 0.97, "isotope": "17O", "quadrupole_coupling_size_MHz": 4.86, "highest_NQR_line_MHz": 1.29}, "O5": {"Vzz_1e21_V_per_m2": -5.39, "asymmetry": 0.55, "Vzz_axis": "at 89° to its shortest bond (to Fe)", "isotope": "17O", "quadrupole_coupling_size_MHz": 3.33, "highest_NQR_line_MHz": 0.95}, "F1": {"Vzz_1e21_V_per_m2": -8.23, "asymmetry": 0.46}, "F2": {"Vzz_1e21_V_per_m2": -8.58, "asymmetry": 0.57}, "F3": {"Vzz_1e21_V_per_m2": -7.95, "asymmetry": 0.5}}}, "structure": {"cell": {"a": 4.626, "b": 5.495, "c": 10.158, "alpha": 95.54, "beta": 90.14, "gamma": 91.53}, "sites": [["Fe", "1a", 0, 0, 0], ["Fe", "1e", 0.5, 0.5, 0], ["Fe", "1f", 0.5, 0, 0.5], ["Fe", "1g", 0, 0.5, 0.5], ["Fe", "2i", 0.0271, 0.2538, 0.7394], ["Fe", "2i", 0.4349, 0.772, 0.7546], ["O", "2i", 0.1899, 0.532, 0.6627], ["O", "2i", 0.1884, 0.261, 0.925], ["O", "2i", 0.1954, 0.755, 0.43], ["O", "2i", 0.2872, 0.7751, 0.9303], ["O", "2i", 0.3045, 0.0369, 0.6712], ["F", "2i", 0.2077, 0.0267, 0.1809], ["F", "2i", 0.3003, 0.2611, 0.415], ["F", "2i", 0.3156, 0.5161, 0.1788]], "relaxed_in": "r²SCAN+U (U = 2.5 eV on Fe)", "starting_structure": "a calculated one from the Materials Project"}, "ground_state": {"method": "r²SCAN+U", "program": "dft", "energy_above_hull_meV_per_atom": 83, "magnetic_order": "ferrimagnetic"}, "notes_on_the_results": {"notes": ["By Löwdin's projections, O2's p orbital along the axis of Vzz holds 1.83 electrons, and the two across it 1.64 each on average; O3's p orbital along the axis of Vzz holds 1.81 electrons, and the two across it 1.64 each on average; O4's p orbital along the axis of Vzz holds 1.59 electrons, and the two across it 1.76 each on average. These counts move charge from anions to cations, so they compare only between sites with like neighbours, and to about 0.03 electron. In our tests an imbalance of under 0.2 electron followed the gradient poorly.", "Where the asymmetry is near 1, Vzz's sign and axis say little.", "The remaining notes are on the crystal's structure and ground state.", "Another structure of this formula, one from the Materials Project in space group Amm2, lies 18 meV per atom below the crystal.", "The electrons with a U may settle in several states, and this is the lowest that a search found in this cell."]}, "run_times": {"this_property": ["r²SCAN+U single point with electric field gradients (24 atoms, 144 k-points, spin-polarised): 92 s on 16 vCPUs (Intel Xeon).", "r²SCAN+U single point (24 atoms, 144 k-points, spin-polarised): 1.8 min on 16 vCPUs (Intel Xeon).", "Together these used 53 vCPU-minutes."]}}